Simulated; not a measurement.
{"formula": "C14H11N3O2", "space_group": "P-1", "property": "Bader charges", "method": {"name": "r²SCAN+rVV10, with Bader's analysis of the density", "program": "our DFT code", "known_error": "In our tests on over 100 crystals, our DFT code's and VASP's mean charges of an element differed by 0.01 e in the median, and by about 0.3 e at most, in perchlorates, where our DFT code's match a calculation with all the electrons."}, "notes": ["Sites are numbered by element in the order of the structure's list, and are given only where an element's atoms differ by 0.05 e or more.", "A Bader charge is not an oxidation state: in a salt it's usually smaller, and in an alloy it also counts how the atoms share the space.", "Our own script averages the atoms' charges, and gives any maximum of the density on a bond between two like atoms of a non-metal or metalloid to those atoms.", "The remaining notes are on the crystal's structure and ground state.", "In a crystal of molecules, the gap in r²SCAN+rVV10 was typically 35 to 45% narrower than by G₀W₀ in our tests."], "values": {"mean_charges_e": {"C": 0.17, "H": 0.08, "O": -0.48, "N": -0.75}, "charges_of_unlike_sites_e": {"C1": -0.01, "C2": 0.0, "C3": 0.01, "C4": -0.04, "C5": -0.05, "C6": -0.01, "C7": 0.43, "C8": 0.24, "C9": -0.03, "C10": 0.42, "C11": 0.35, "C12": 0.0, "C13": 1.07, "C14": -0.01, "H1": 0.08, "H2": 0.04, "H3": 0.11, "H4": 0.1, "H5": 0.09, "H6": 0.13, "H7": 0.06, "H8": 0.06, "H9": 0.05, "H10": 0.06, "H11": 0.07, "N1": -1.25, "N2": 0.36, "N3": -1.35}, "mean_basin_volumes_Å3": {"C": 10.4, "H": 6.6, "O": 16.0, "N": 11.3}}, "structure": {"cell": {"a": 7.716, "b": 8.264, "c": 9.827, "alpha": 84.89, "beta": 82.41, "gamma": 71.36}, "sites": [["C", "2i", 0.0231, 0.3999, 0.1739], ["C", "2i", 0.0515, 0.2881, 0.0694], ["C", "2i", 0.0904, 0.7687, 0.9576], ["C", "2i", 0.0998, 0.7669, 0.3945], ["C", "2i", 0.1177, 0.9195, 0.3322], ["C", "2i", 0.1472, 0.5427, 0.7489], ["C", "2i", 0.2514, 0.6201, 0.3774], ["C", "2i", 0.2609, 0.708, 0.8817], ["C", "2i", 0.282, 0.9263, 0.255], ["C", "2i", 0.2928, 0.5945, 0.777], ["C", "2i", 0.4148, 0.6295, 0.2984], ["C", "2i", 0.4341, 0.781, 0.2365], ["C", "2i", 0.4399, 0.3646, 0.3805], ["C", "2i", 0.4755, 0.82, 0.5875], ["H", "2i", 0.0262, 0.2402, 0.5451], ["H", "2i", 0.0031, 0.0365, 0.3434], ["H", "2i", 0.0734, 0.8552, 0.0385], ["H", "2i", 0.135, 0.4417, 0.1966], ["H", "2i", 0.1849, 0.2443, 0.0102], ["H", "2i", 0.1681, 0.4618, 0.6631], ["H", "2i", 0.291, 0.047, 0.2073], ["H", "2i", 0.3392, 0.8468, 0.5539], ["H", "2i", 0.4626, 0.8982, 0.6746], ["H", "2i", 0.4353, 0.142, 0.4953], ["H", "2i", 0.4403, 0.2125, 0.8243], ["O", "2i", 0.3679, 0.9206, 0.9357], ["O", "2i", 0.4396, 0.336, 0.0777], ["N", "2i", 0.2726, 0.4539, 0.4275], ["N", "2i", 0.4073, 0.7683, 0.9152], ["N", "2i", 0.4662, 0.5365, 0.6985]], "relaxed_in": "r²SCAN+rVV10", "starting_structure": "a measured one from the Crystallography Open Database"}, "ground_state": {"method": "r²SCAN+rVV10", "program": "our DFT code", "energy_above_hull_meV_per_atom": 316, "magnetic_order": "none"}, "notes_on_the_results": {"notes": ["The basins leave out 4% of the cell, where the density is under 0.001 electrons per bohr³."]}, "run_times": {"this_property": ["Our DFT code, r²SCAN+rVV10 single point with Bader charges (60 atoms, 72 k-points): 34 s on 16 vCPUs (AMD EPYC)."]}}